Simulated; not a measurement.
{"formula": "NaSbS2", "space_group": "C2/c", "property": "point defect", "of": {"defect": "Mg on Na's site"}, "method": {"name": "r²SCAN supercell at one k-point, searched from several starting structures in PBEsol, corrected for its size, and set against HSE06's band edges", "program": "VASP 6.6.1, with our DFT code for the band edges and the permittivity, and pydefect 0.10.1 for the correction", "known_error": "Twenty donors' levels were 0.15 eV from measured ones on average, but the seven deeper than 0.1 eV were 0.4 off and the worst 1.4; formation energies were 0.5 eV off for Schottky and Frenkel pairs, nearly all in halides, and a like calculation of neutral oxygen vacancies was 0.8 eV off."}, "notes": ["Charges from +1 to −1 were calculated, in a supercell of 48 atoms whose images lie 10.8 Å apart. There, at one mean-value k-point, away from Γ, VASP relaxed eleven defect structures with PBEsol, and then, with r²SCAN, the best at each charge that the defect held. A relaxation stops, often at its first step in the second functional, once it is predicted to gain under 4 meV more in the first or 8 meV in the second, and that gain is counted. One that runs out of steps may have up to 50 meV left. The size correction (after Kumagai and Oba) uses a static permittivity of 9 to 54 by axis.", "This Mg has its usual valence at a charge of +1, so at −1 the last electrons may be trapped on the host's atoms beside it, or lie in its own 3s shell. Only the nearest neighbours are listed, so longer bonds may be left out.", "The remaining notes are on the crystal's structure and ground state.", "The gap in r²SCAN is typically 20 to 30% too narrow, by our tests."], "caution": "Some of these results are doubtful; see the notes after them.", "values": {"host_band_gap_eV": 1.57, "stable_charges": [1, -1], "further_charges_may_be_stable": true, "transition_levels": [{"charges": "+1/-1", "above_valence_band_eV": 1.38, "below_conduction_band_eV": 0.2}], "formation_energy_with_fermi_level_at_valence_band_top_eV": {"+1": -0.24, "-1": 2.51}, "formation_energy_with_fermi_level_in_mid_gap_eV": 0.54, "growth_for_these_energies": {"favours_the_defect": "most", "chemical_potentials_from_elements_at_0_K_eV": {"Mg": -2.82, "Na": -2.17}, "in_equilibrium_with": ["elemental Sb", "solid MgS from the Materials Project", "solid MgSb₂S₄ (structure by analogy)"]}}, "structure": {"cell": {"a": 8.285, "b": 8.328, "c": 6.863, "beta": 124.58}, "sites": [["Na", "4e", 0, 0.1343, 0.25], ["Sb", "4e", 0, 0.6015, 0.25], ["S", "8f", 0.2213, 0.4114, 0.2407]], "relaxed_in": "r²SCAN", "starting_structure": "a measured one from the Crystallography Open Database"}, "ground_state": {"method": "r²SCAN", "program": "our DFT code", "energy_above_hull_meV_per_atom": 0, "magnetic_order": "none"}, "notes_on_the_results": {"notes": ["Aligned by the mean electrostatic potential, HSE06's valence-band top lies 0.24 eV below r²SCAN's, and its conduction-band bottom 0.16 eV above r²SCAN's, whose gap is 1.18 eV with the supercell's settings. These values leave out spin–orbit coupling, which narrows the ground state's gap by 0.05 eV. Unless it is said below, a deep level stays put while those edges move, so its depth changes by that edge's shift.", "The level (+1/−1) takes more than one electron at once (negative U), and there the charge 0 lies 0.17 eV higher by a hydrogen-like estimate. At a charge of −1 the electron has a wide orbital made of the band's own states, so that electron's energy is counted from the conduction-band bottom, and moves with it from r²SCAN to HSE06.", "At a charge of +1, it has 6 S at 2.68 to 2.74 Å, where Na had 6 S at 2.92 to 2.97 Å. At a charge of −1, it has 6 S at 2.60 to 3.04 Å, where Na had 6 S at 2.92 to 2.97 Å.", "At a charge of −1 at least one starting structure didn't settle, or rearranged the whole cell, and is left out. At a charge of −1 the extra electrons spread widely from each of the search's usual starting structures that settled in PBEsol, whose conduction band lies too low. So four distorted starting structures were relaxed again at a k-point where that band lies 0.65 eV higher. The lowest structure that kept those electrons localised is the best at that charge back at the usual k-point, but its distortion reaches too far for this cell. A DX centre isn't ruled out.", "With the Fermi level less than 0.24 eV above the valence-band top its energy is below zero, so it would form until it had pushed the Fermi level back.", "The remaining notes are on the crystal's structure and ground state.", "The crystal's relaxation began in space group P-1 with 8 atoms in the primitive cell, and ended within 0.03 Å of the higher symmetry of space group C2/c."]}, "run_times": {"this_property": ["Our DFT code, r²SCAN single point, 2 runs (8 atoms): 5 s (4×4×4 k-mesh) and 21 s (240 k-points) on 4 vCPUs (Intel Xeon 6975P-C).", "Our DFT code, r²SCAN single point with band energies, 2 runs (8 atoms): 7 s (100 k-points, bands at 4 k-points) and 15 s (4×4×4 k-mesh, bands at 198 k-points) on 4 vCPUs (Intel Xeon 6975P-C).", "Our DFT code, HSE06 single point with band energies (8 atoms, 100 k-points, bands at 2 k-points): 1.7 min on 16 vCPUs (AMD EPYC).", "Our DFT code, r²SCAN DFPT Γ-point phonons, permittivity and Born charges with their ground state (8 atoms, 150 k-points, 448-point k-mesh for the density and further k-points of its own for the field's response): 2.0 min on 16 vCPUs (AMD EPYC).", "pydefect, finite-size charge corrections, 11 runs: 2 to 3 s each on 4 vCPUs (AMD EPYC), summing to 32 s.", "Its runs, timed or not, include those on the perfect crystal, and any on an element, but not those behind its hull of competing phases."]}}